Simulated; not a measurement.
{"formula": "TlMnInBr4", "space_group": "P2_1/m", "property": "altermagnetism and spin splitting", "method": {"name": "r²SCAN+U+rVV10 (U = 1.7 eV on Mn)", "program": "dft", "known_error": "Its classing of a given order agreed with a second analysis for all 137 antiferromagnets in our tests, so it is as sure as the calculated order and structure."}, "notes": ["These values belong to the calculated collinear order, which may well not be the real one, and another order would have others.", "In the calculated order, spins are opposed in half of the Mn–Mn pairs at 5.89 Å and in half at 6.40 Å. The real crystal's pattern can be another.", "The values leave out spin–orbit coupling.", "The remaining notes are on the crystal's structure and ground state.", "In our tests on five chlorides and bromides, the gap in r²SCAN with a U was up to 1.5 eV too narrow.", "With spin–orbit coupling a gap in r²SCAN+U+rVV10 is usually too narrow, so it needn't be nearer the real one than the gap without.", "r²SCAN+U+rVV10 can choose the wrong magnetic order, or give one to a crystal that really has none."], "caution": "The crystal's structure or ground state is in some doubt; see the notes after the results.", "structure": {"cell": {"a": 7.143, "b": 7.34, "c": 9.249, "beta": 109.08}, "sites": [["Tl", "2e", 0.2057, 0.25, 0.042], ["Mn", "2e", 0.7846, 0.25, 0.2097], ["In", "2e", 0.2691, 0.25, 0.5693], ["Br", "2e", 0.5652, 0.25, 0.3696], ["Br", "2e", 0.6074, 0.25, 0.9283], ["Br", "4f", -0.0271, 0.0085, 0.7199]], "relaxed_in": "r²SCAN+U+rVV10 (U = 1.7 eV on Mn)", "starting_structure": "a calculated one from the Alexandria database"}, "values": {"is_altermagnet": false, "largest_spin_moment_within_a_sphere_μB": 4.38}, "ground_state": {"method": "r²SCAN+U+rVV10", "program": "dft", "energy_above_hull_meV_per_atom": 64, "magnetic_order": "antiferromagnetic"}, "notes_on_the_results": {"notes": ["It isn't an altermagnet, since a translation takes one spin's atoms to the other's, which makes the two spins' bands the same at every k-point. None of the orders that were searched is one.", "The remaining notes are on the crystal's structure and ground state.", "The ground state's band edges weren't searched for again with spin–orbit coupling, so its gap with that may be too wide."]}}